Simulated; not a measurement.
{"formula": "Ag(OH)F", "space_group": "P2_12_12_1", "property": "electric field gradients and quadrupole couplings", "method": {"name": "r²SCAN", "program": "dft", "known_error": "In our tests on 74 crystals, none a known magnet or with a U, 83 quadrupole couplings lay typically 10% from the measured ones, but small ones can be far off, and in four salts with nearly degenerate d orbitals Fe's Mössbauer splittings were mostly 1.6 to 3 times too large."}, "notes": ["The gradients are for atoms at rest. Vzz is the tensor's principal value of largest size. A coupling is the size of eQVzz/h, for the isotope's tabulated quadrupole moment Q (Stone, IAEA, INDC(NDS)-0833, 2021).", "The gradients are those of the magnetic state, whose order, uneven filling of the orbitals or slight distortion can give a site a gradient or an asymmetry that the structure's symmetry forbids. Where it makes a site's atoms differ, the largest is given. An NQR line leaves out the hyperfine field of that order, which would split it.", "Our tests had no ²H. Where water or a CH₃, NH₃ or NH₄ group turns, a measured coupling is an average, and can be far smaller.", "The remaining notes are on the crystal's structure and ground state.", "r²SCAN can choose the wrong magnetic order, or give one to a crystal that really has none."], "caution": "The crystal's structure or ground state is in some doubt; see the notes after the results.", "structure": {"cell": {"a": 4.866, "b": 5.37, "c": 6.668}, "sites": [["Ag", "4a", 0.232, 0.0257, 0.1277], ["O", "4a", 0.0028, 0.3709, 0.1217], ["H", "4a", 0.1576, 0.4926, 0.1107], ["F", "4a", 0.0844, 0.3326, 0.6214]], "relaxed_in": "r²SCAN", "starting_structure": "a guess, made by putting other elements into another crystal's structure, and relaxing or resizing it with learned potentials"}, "values": {"sites": {"Ag": {"Vzz_1e21_V_per_m2": -10.8, "asymmetry": 0.25}, "O": {"Vzz_1e21_V_per_m2": -4.87, "asymmetry": 0.36, "Vzz_axis": "along c", "isotope": "17O", "quadrupole_coupling_size_MHz": 3.01, "highest_NQR_line_MHz": 0.882}, "H": {"Vzz_1e21_V_per_m2": 2.74, "asymmetry": 0.06, "isotope": "2H", "quadrupole_coupling_size_MHz": 0.189, "highest_NQR_line_MHz": 0.145}, "F": {"Vzz_1e21_V_per_m2": 8.33, "asymmetry": 0.39}}}, "ground_state": {"method": "r²SCAN", "program": "dft", "energy_above_hull_meV_per_atom": 6, "magnetic_order": "antiferromagnetic"}, "notes_on_the_results": {"notes": ["By Löwdin's projections, O's p orbital along the axis of Vzz holds 1.75 electrons, and the two across it 1.62 each on average. These counts move charge from anions to cations, so they compare only between sites with like neighbours, and to about 0.03 electron. In our tests an imbalance of under 0.2 electron followed the gradient poorly.", "The remaining notes are on the crystal's structure and ground state.", "Without a U, the gap in r²SCAN of a compound with moments on an open d shell can be several times too narrow."]}, "run_times": {"this_property": ["r²SCAN single point with electric field gradients (16 atoms, 480 k-points, spin-polarised): 2.8 min on 16 vCPUs (Intel Xeon).", "r²SCAN single point (16 atoms, 480 k-points, spin-polarised): 3.2 min on 16 vCPUs (Intel Xeon).", "Together these used 96 vCPU-minutes."]}}